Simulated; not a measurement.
{"material": "amorphous Sc₀.₈Ta₀.₂O₁.₇ on InSb", "family": "amorphous insulators on silicon, germanium and other cubic channels", "design": {"channel": "InSb", "host": "Sc", "guest": "Ta", "share": 0.2, "nitrogen": 0}, "what": "one cell of amorphous Sc₀.₈Ta₀.₂O₁.₇", "formula": "Sc32Ta8O68", "method": "Quenched from the melt with the learned potential PET-MAD, which also gave the vibrations, and relaxed with its cell in r²SCAN (our DFT code). The gap with vibrations is from one snapshot, so its difference from the gap at rest is noisy. A gap is at Γ. It passes over one filled level for every 20 anions, and up to as many empty ones that are spread over fewer than ten atoms. Our DFT code is version 0.2.0, and VASP is version 6.6.1, in our patched build r10. PET-MAD gives forces in two ways, as the gradient of its energy and by a quicker direct prediction, which needn't agree with it. This cell was quenched with the gradient, and the glasses in the method's own check against measurements with the direct forces. The optical permittivity is from r²SCAN in VASP.", "check_against_measurements": {"summary": "This method failed its check, against internal photoemission from one group on 12 channels and photoemission from seven groups on silicon. Between channels, a change in the insulator's conduction edge over the channel's valence edge was 0.68 eV off (root mean square), where 0.5 was allowed and predicting no change gives 0.70. A change of insulator was 0.69 eV off for electrons, against 0.64, and 0.87 for holes, against 0.92. Without silica, both were about twice as far off as predicting no change. Against internal photoemission, the conduction edges of insulators other than silica lay 0.5 eV too low on silicon, on average, and 0.5 eV too high on germanium. Barriers for holes were 0.7 eV too high on average, and Al₂O₃'s and HfO₂'s on silicon 0.9 to 2.3 eV too high. Nine of the alloy channels weren't compared, SiGe among them. The channel's gap, which the barrier for electrons subtracts, is unchecked, as are the density, the permittivity and the bonds.", "properties": {}}, "caveats": ["By our own rule, a cell is partly crystallised if its cations' strongest Bragg peak is over half a perfect crystal's. Glassy ones have 0.15 to 0.4 of it, and some lie between.", "The hybrid's gaps of these glasses can miss those of real films by about 2 eV either way. Silica's is 9.9 eV against a measured 8.9 (Afanas'ev and Stesmans, 2000)."], "quench_ps": 14.1, "partly_crystallised": false, "density_g_cm3": 4.919, "optical_permittivity_zz": 4.34, "gap_ev": {"r2scan": 4.107, "hse06": 5.202, "dielectric_dependent_pbe0": 5.787, "dielectric_dependent_pbe0_with_vibrations": 5.588}, "cations": {"Sc": {"anions_around": 6.062, "median_bond_angstrom": 2.129}, "Ta": {"anions_around": 6.125, "median_bond_angstrom": 1.97}}, "largest_force_left_ev_angstrom": 0.06, "structure_from_learned_potential": {"lattice_angstrom": [[11.138, 0.0, 0.0], [0.0, 11.138, 0.0], [0.0, 0.0, 11.138]], "sites_fractional": [["Ta", 0.9391, 0.1421, 0.3903], ["O", 0.0331, 0.2042, 0.5222], ["O", 0.6419, 0.8023, 0.7841], ["Sc", 0.1946, 0.0983, 0.5115], ["Sc", 0.0033, 0.0514, 0.7744], ["Ta", 0.1108, 0.3453, 0.6169], ["O", 0.5586, 0.0465, 0.8888], ["Sc", 0.4404, 0.0062, 0.4844], ["Sc", 0.6859, 0.24, 0.4962], ["O", 0.6637, 0.1582, 0.6495], ["Sc", 0.5634, 0.51, 0.5138], ["O", 0.3646, 0.1261, 0.6106], ["O", 0.657, 0.6845, 0.2377], ["Sc", 0.7756, 0.8591, 0.8915], ["Sc", 0.8628, 0.7109, 0.5569], ["Sc", 0.7773, 0.4431, 0.7281], ["Ta", 0.4915, 0.7871, 0.7209], ["O", 0.8761, 0.5767, 0.6723], ["Sc", 0.7204, 0.3003, 0.1588], ["O", 0.8108, 0.0709, 0.4766], ["O", 0.8128, 0.1215, 0.2331], ["O", 0.9167, 0.4779, 0.8893], ["O", 0.207, 0.6395, 0.3775], ["Sc", 0.6358, 0.7607, 0.4141], ["O", 0.1231, 0.5103, 0.6866], ["O", 0.2679, 0.6879, 0.6077], ["Sc", 0.1917, 0.8525, 0.6752], ["O", 0.3215, 0.8193, 0.0073], ["O", 0.4946, 0.8685, 0.3674], ["O", 0.2852, 0.9091, 0.5184], ["O", 0.6947, 0.7412, 0.019], ["O", 0.8317, 0.9871, 0.7656], ["O", 0.6457, 0.251, 0.9976], ["O", 0.5783, 0.9575, 0.1427], ["Sc", 0.6612, 0.1826, 0.8266], ["O", 0.4401, 0.4865, 0.6399], ["O", 0.4304, 0.6397, 0.1284], ["O", 0.883, 0.2932, 0.0673], ["O", 0.8346, 0.9328, 0.0588], ["Sc", 0.1085, 0.6121, 0.5302], ["O", 0.2414, 0.3018, 0.5224], ["O", 0.8144, 0.2826, 0.8084], ["O", 0.5018, 0.273, 0.7931], ["Ta", 0.9556, 0.3057, 0.9079], ["Sc", 0.4315, 0.8529, 0.1714], ["O", 0.3506, 0.8932, 0.7734], ["O", 0.1085, 0.338, 0.9956], ["Ta", 0.7797, 0.8002, 0.1588], ["O", 0.4726, 0.6041, 0.3684], ["Sc", 0.27, 0.2983, 0.9199], ["O", 0.1594, 0.4439, 0.2545], ["O", 0.6706, 0.4315, 0.3068], ["Sc", 0.3037, 0.548, 0.7377], ["O", 0.9236, 0.4759, 0.242], ["O", 0.1113, 0.9169, 0.8567], ["Sc", 0.8487, 0.4745, 0.4111], ["O", 0.0746, 0.0226, 0.384], ["O", 0.1825, 0.6521, 0.8663], ["O", 0.5117, 0.7157, 0.5689], ["O", 0.2843, 0.8451, 0.2734], ["O", 0.9624, 0.6467, 0.418], ["O", 0.434, 0.4155, 0.2358], ["Sc", 0.6608, 0.0335, 0.2829], ["O", 0.5292, 0.9518, 0.64], ["O", 0.5092, 0.3299, 0.475], ["O", 0.971, 0.1286, 0.9349], ["O", 0.3228, 0.1114, 0.3613], ["O", 0.8457, 0.2901, 0.3967], ["Sc", 0.0383, 0.3513, 0.1745], ["Sc", 0.4476, 0.2485, 0.3277], ["Sc", 0.2123, 0.0039, 0.2555], ["Sc", 0.5074, 0.116, 0.0543], ["O", 0.1164, 0.015, 0.6472], ["O", 0.6587, 0.5017, 0.8445], ["Sc", 0.3011, 0.5435, 0.2524], ["Ta", 0.2282, 0.9628, 0.9719], ["O", 0.7132, 0.4052, 0.5682], ["Sc", 0.0057, 0.6298, 0.7931], ["O", 0.7429, 0.8358, 0.5403], ["Sc", 0.9405, 0.0827, 0.1041], ["O", 0.1922, 0.6214, 0.1137], ["O", 0.6433, 0.4764, 0.0777], ["O", 0.0431, 0.2555, 0.7558], ["Sc", 0.0432, 0.611, 0.2559], ["Ta", 0.3014, 0.643, 0.9877], ["O", 0.4082, 0.2684, 0.0233], ["Sc", 0.3429, 0.7535, 0.4403], ["O", 0.1124, 0.9908, 0.0937], ["O", 0.0328, 0.1853, 0.2353], ["O", 0.3469, 0.0191, 0.111], ["O", 0.5768, 0.1966, 0.2105], ["O", 0.755, 0.8776, 0.308], ["O", 0.0349, 0.7471, 0.6428], ["O", 0.3513, 0.4816, 0.9336], ["Sc", 0.7185, 0.9873, 0.6223], ["O", 0.7253, 0.6105, 0.4684], ["O", 0.5708, 0.1119, 0.4192], ["O", 0.2792, 0.1042, 0.8881], ["Sc", 0.4244, 0.0593, 0.7658], ["Sc", 0.405, 0.3079, 0.6324], ["Sc", 0.7642, 0.5847, 0.9587], ["O", 0.0197, 0.4379, 0.506], ["O", 0.9169, 0.7117, 0.1645], ["O", 0.8773, 0.7173, 0.8801], ["Ta", 0.5654, 0.5367, 0.2235], ["O", 0.4203, 0.673, 0.8273], ["O", 0.2626, 0.3511, 0.745], ["Sc", 0.5271, 0.3892, 0.9428]]}, "structure_after_r2scan": {"lattice_angstrom": [[10.751, -0.039, 0.194], [-0.039, 11.541, -0.023], [0.194, -0.023, 10.816]], "sites_fractional": [["Ta", 0.9391, 0.1486, 0.3789], ["O", 0.0341, 0.2296, 0.4941], ["O", 0.6206, 0.7968, 0.793], ["Sc", 0.1863, 0.1148, 0.5053], ["Sc", 0.98, 0.0619, 0.7783], ["Ta", 0.097, 0.3491, 0.6297], ["O", 0.5593, 0.0476, 0.8915], ["Sc", 0.4349, 0.0104, 0.4764], ["Sc", 0.6624, 0.2355, 0.4861], ["O", 0.6162, 0.1639, 0.656], ["Sc", 0.5658, 0.5023, 0.5045], ["O", 0.3548, 0.1229, 0.605], ["O", 0.7193, 0.6626, 0.2321], ["Sc", 0.6789, 0.9189, 0.9343], ["Sc", 0.8591, 0.7129, 0.5791], ["Sc", 0.7995, 0.4455, 0.7094], ["Ta", 0.4645, 0.7848, 0.7112], ["O", 0.8246, 0.6246, 0.7368], ["Sc", 0.7317, 0.2779, 0.1839], ["O", 0.8294, 0.0896, 0.5023], ["O", 0.8158, 0.1056, 0.228], ["O", 0.9669, 0.4624, 0.8327], ["O", 0.2297, 0.6329, 0.3862], ["Sc", 0.6609, 0.7552, 0.3975], ["O", 0.1482, 0.5127, 0.6444], ["O", 0.2893, 0.7174, 0.6353], ["Sc", 0.1768, 0.8752, 0.6809], ["O", 0.303, 0.7979, 0.0084], ["O", 0.5133, 0.8634, 0.3431], ["O", 0.2815, 0.9054, 0.5073], ["O", 0.6495, 0.7697, 0.0291], ["O", 0.7893, 0.0236, 0.7773], ["O", 0.6373, 0.2536, 0.0042], ["O", 0.5855, 0.9688, 0.1093], ["Sc", 0.6799, 0.1769, 0.8246], ["O", 0.4317, 0.4786, 0.6288], ["O", 0.436, 0.6461, 0.1295], ["O", 0.8765, 0.3451, 0.0728], ["O", 0.8397, 0.924, 0.0363], ["Sc", 0.133, 0.6491, 0.5496], ["O", 0.2351, 0.2979, 0.5307], ["O", 0.8087, 0.2985, 0.811], ["O", 0.4618, 0.262, 0.8191], ["Ta", 0.9546, 0.3175, 0.9205], ["Sc", 0.4468, 0.8395, 0.1485], ["O", 0.3367, 0.9011, 0.7914], ["O", 0.1171, 0.3317, 0.9951], ["Ta", 0.8167, 0.7771, 0.1248], ["O", 0.496, 0.6023, 0.3549], ["Sc", 0.2882, 0.2823, 0.9264], ["O", 0.2423, 0.374, 0.2805], ["O", 0.6967, 0.4373, 0.2774], ["Sc", 0.3023, 0.5343, 0.7479], ["O", 0.9861, 0.4791, 0.278], ["O", 0.0954, 0.9316, 0.8564], ["Sc", 0.848, 0.4624, 0.4124], ["O", 0.0695, 0.0304, 0.3707], ["O", 0.1739, 0.6246, 0.8837], ["O", 0.5171, 0.7233, 0.5564], ["O", 0.2936, 0.8294, 0.2654], ["O", 0.9819, 0.659, 0.4452], ["O", 0.4707, 0.4231, 0.2024], ["Sc", 0.66, 0.0089, 0.2706], ["O", 0.5138, 0.9433, 0.6415], ["O", 0.4967, 0.3184, 0.4539], ["O", 0.9457, 0.1439, 0.9463], ["O", 0.3229, 0.1041, 0.353], ["O", 0.8215, 0.2837, 0.3657], ["Sc", 0.086, 0.3576, 0.1843], ["Sc", 0.3978, 0.2691, 0.2806], ["Sc", 0.2202, 0.9841, 0.2541], ["Sc", 0.5016, 0.1253, 0.0626], ["O", 0.092, 0.0212, 0.6353], ["O", 0.638, 0.4873, 0.8018], ["Sc", 0.3264, 0.5269, 0.265], ["Ta", 0.237, 0.9513, 0.9612], ["O", 0.7046, 0.3951, 0.556], ["Sc", 0.9872, 0.6383, 0.8373], ["O", 0.7544, 0.8415, 0.532], ["Sc", 0.9527, 0.0602, 0.1014], ["O", 0.1994, 0.5729, 0.135], ["O", 0.6369, 0.5254, 0.0296], ["O", 0.038, 0.2384, 0.7498], ["Sc", 0.0635, 0.6359, 0.2745], ["Ta", 0.3055, 0.6275, 0.9981], ["O", 0.3662, 0.2412, 0.0885], ["Sc", 0.3634, 0.7603, 0.4265], ["O", 0.1166, 0.9766, 0.0959], ["O", 0.0307, 0.197, 0.2162], ["O", 0.3523, 0.9946, 0.0993], ["O", 0.5726, 0.1818, 0.2313], ["O", 0.7656, 0.8663, 0.2734], ["O", 0.0317, 0.7501, 0.6758], ["O", 0.3646, 0.4724, 0.9397], ["Sc", 0.7033, 0.9953, 0.6033], ["O", 0.7354, 0.6058, 0.4808], ["O", 0.6078, 0.0627, 0.4419], ["O", 0.2819, 0.1006, 0.892], ["Sc", 0.4303, 0.0709, 0.761], ["Sc", 0.3954, 0.304, 0.6281], ["Sc", 0.6875, 0.6445, 0.8858], ["O", 0.9467, 0.425, 0.5714], ["O", 0.9771, 0.7469, 0.1738], ["O", 0.8599, 0.6798, 0.9683], ["Ta", 0.5947, 0.5451, 0.1972], ["O", 0.4215, 0.6657, 0.8353], ["O", 0.2462, 0.3571, 0.7542], ["Sc", 0.5466, 0.3979, 0.9297]]}, "run_times": ["r²SCAN and HSE06 on the channel's crystal in our DFT code (8 atoms): 59 s on 16 vCPUs (AMD EPYC).", "melt and quench of the insulator on the channel with PET-MAD, 10 runs (278 atoms): 1,258 to 1,585 s each on 16 vCPUs (AMD EPYC).", "r²SCAN relaxation of the stack in our DFT code, 10 runs (278 atoms): 503 to 849 s each on 16 vCPUs (AMD EPYC, Intel Xeon).", "melt, quench and vibrations of the glass with PET-MAD, on its energy's gradient, 6 runs (108 atoms): 2,922 to 3,204 s each on 4 vCPUs (Intel Xeon).", "r²SCAN relaxation of the glass in our DFT code, 6 runs (108 atoms): 87 to 781 s each on 16 vCPUs (AMD EPYC, Intel Xeon).", "levels of the glass in our DFT code, once with HSE06 and twice with dielectric-dependent PBE0, 6 runs (108 atoms): 212 to 793 s each on 16 vCPUs (AMD EPYC, Intel Xeon)."]}